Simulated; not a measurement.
{"formula": "Cs2AuHCl6", "space_group": "I4/mmm", "property": "spin–orbit splittings at the band edges", "method": {"name": "r²SCAN with spin–orbit coupling", "program": "dft", "known_error": "In our tests on 11 semiconductors with no atom heavier than tellurium, r²SCAN's split-off energies were typically 5% under the measured ones (in Carrier and Wei, arXiv:cond-mat/0403409), while its gaps are usually too narrow, and its spin splittings have had only one test against measurement (Sakano et al., arXiv:1205.3005)."}, "notes": ["The bands, and so the gap, were made self-consistent with spin–orbit coupling, with no atom moved.", "The crystal has an inversion, which with time reversal keeps every level twofold, so no band's spins are split.", "Coordinates of k are in the reciprocal axes of the conventional cell.", "The remaining notes are on the crystal's structure and ground state.", "In our tests on compounds of Rh, Ir, Pd, Pt or Au with oxygen or a halogen, the gap in r²SCAN+rVV10 was typically 30 to 50% narrower than HSE06's, which may itself be too wide."], "structure": {"cell": {"a": 7.546, "c": 9.658}, "sites": [["Cs", "4d", 0, 0.5, 0.25], ["Au", "2a", 0, 0, 0], ["H", "2b", 0, 0, 0.5], ["Cl", "4e", 0, 0, 0.3378], ["Cl", "8h", 0.2157, 0.2157, 0]], "relaxed_in": "r²SCAN+rVV10", "starting_structure": "a calculated one, made by putting other elements into a structure from the Materials Project or the Crystallography Open Database and relaxing it with the learned potential PET-OMat"}, "values": {"r²SCAN_gap_without_the_coupling_eV": 1.92, "r²SCAN_gap_with_the_coupling_eV": 1.92, "valence_top_at": "zone-boundary point k = (0.5, 0, 0.5)", "conduction_bottom_at": "zone-boundary point k = (0.5, 0.5, 0.5)", "valence_spin_splitting_meV": 0, "valence_spin_splitting_coefficient_α_eV_Å": 0, "conduction_spin_splitting_meV": 0, "conduction_spin_splitting_coefficient_α_eV_Å": 0}, "ground_state": {"method": "r²SCAN+rVV10", "program": "dft", "energy_above_hull_meV_per_atom": 0, "magnetic_order": "none"}, "notes_on_the_results": {"notes": ["Without the coupling, neither edge is a threefold level that lies clear of the other bands, so no split-off energy is given."]}, "run_times": {"this_property": ["r²SCAN single point, 2 runs (10 atoms): 4 s (45 k-points) and 14 s (144 k-points) on 4 vCPUs.", "r²SCAN single point with band energies, 3 runs (10 atoms, 45 k-points): from 6 s (bands at 15 k-points) to 12 s (bands at 46 k-points) on 4 vCPUs, summing to 26 s.", "r²SCAN+SOC single point with band energies (10 atoms, 45 k-points, with a search for the band edges over many further k-points): 11 s on 16 vCPUs (AMD EPYC).", "Together these used 5.9 vCPU-minutes."]}}